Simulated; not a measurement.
{"formula": "ThPd2Si2", "space_group": "I4/mmm", "property": "phonon spectrum", "method": {"name": "harmonic phonons by finite displacements in r²SCAN", "program": "The DFT code for the forces and phonopy 4.13 for the interpolation, with our own scripts for the force constants and sums", "known_error": "In our tests on crystals that r²SCAN makes metals without moments, the entropy at 298 K was typically 2% from the measured one and at worst 13% too low (13 crystals), the highest optical frequency at Γ, without any longitudinal shift, typically 4% and at worst 14% (14), and the zone's boundary wasn't tested."}, "notes": ["The force constants are from frozen waves at 10 distinct wavevectors, on a superlattice that is at least 11 Å across.", "The electrons are smeared by 0.15 eV, which weakens any anomaly that comes from the Fermi surface.", "The sums over the modes are given whether or not the crystal survives to each temperature, and leave out anharmonicity, thermal expansion and the electrons' part.", "The k-points can move a metal's low modes far: in our tests a denser mesh raised one by half in one metal, and made a large imaginary one real in another.", "An instability that the Fermi surface causes between the calculated wavevectors could be missed, as could a weak one to a uniform strain.", "The Debye temperature is that of a Debye spectrum with the same mean frequency, and can lie far from the usual one, which rests on the sound waves.", "The dispersion's lines are in the reciprocal axes of the conventional cell, and run from Γ up to the wave that doubles the primitive cell. A point with * is interpolated, which is least sure for the lowest branches, and can make a real mode imaginary.", "Wavevectors q are in the reciprocal axes of the conventional cell.", "The vibrations are calculated without spin–orbit coupling, which can shift them with such heavy atoms."], "caution": "The crystal's structure or ground state is in some doubt; see the notes after the results.", "structure": {"cell": {"a": 4.224, "c": 10.006}, "sites": [["Th", "2a", 0, 0, 0], ["Pd", "4d", 0, 0.5, 0.25], ["Si", "4e", 0, 0, 0.3815]], "relaxed_in": "r²SCAN", "starting_structure": "a calculated one from the Materials Project"}, "values": {"has_imaginary_modes": false, "highest_frequency_cm-1": 411, "optical_frequencies_at_gamma_cm-1": [88, 106, 106, 114, 114, 127, 245, 272, 272, 299, 299, 411], "frequencies_at_zone_boundary_cm-1": {"q = (0, 0, 1)": [72, 72, 87, 87, 93, 114, 114, 115, 132, 263, 279, 279, 291, 291, 408], "q = (1/2, 0, 1/2)": [77, 77, 82, 86, 87, 93, 117, 121, 121, 246, 283, 287, 295, 302, 391], "q = (1/2, 1/2, 0)": [87, 88, 89, 99, 107, 108, 113, 127, 155, 239, 287, 294, 295, 315, 389]}, "dispersion_cm-1": {"(ζ, 0, 0)": {"ζ = 0": [0, 0, 0, 88, 106, 106, 114, 114, 127, 245, 272, 272, 299, 299, 411], "ζ = 1/4*": [41, 54, 80, 85, 99, 100, 110, 113, 120, 241, 277, 280, 295, 303, 400], "ζ = 1/2": [73, 81, 84, 84, 92, 93, 112, 119, 121, 244, 283, 287, 295, 304, 390], "ζ = 3/4*": [73, 82, 82, 82, 100, 105, 117, 118, 127, 256, 280, 289, 289, 297, 399], "ζ = 1": [72, 72, 87, 87, 93, 114, 114, 115, 132, 263, 279, 279, 291, 291, 408]}, "(ζ, ζ, 0)": {"ζ = 0": [0, 0, 0, 88, 106, 106, 114, 114, 127, 245, 272, 272, 299, 299, 411], "ζ = 1/8*": [37, 40, 59, 84, 101, 106, 110, 116, 122, 242, 274, 277, 299, 300, 404], "ζ = 1/4": [68, 73, 84, 93, 96, 106, 109, 113, 124, 238, 279, 288, 297, 304, 394], "ζ = 3/8*": [86, 90, 90, 90, 103, 104, 111, 127, 140, 238, 284, 294, 296, 311, 389], "ζ = 1/2": [87, 88, 89, 99, 107, 108, 113, 127, 155, 239, 287, 294, 295, 315, 389]}, "(0, 0, ζ)": {"ζ = 0": [0, 0, 0, 88, 106, 106, 114, 114, 127, 245, 272, 272, 299, 299, 411], "ζ = 1/4*": [25, 25, 42, 92, 104, 104, 113, 113, 125, 247, 272, 272, 298, 298, 410], "ζ = 1/2": [47, 47, 74, 99, 99, 101, 113, 113, 123, 253, 273, 273, 296, 296, 408], "ζ = 3/4*": [64, 64, 89, 92, 92, 111, 113, 113, 128, 260, 277, 277, 293, 293, 408], "ζ = 1": [72, 72, 87, 87, 93, 114, 114, 115, 132, 263, 279, 279, 291, 291, 408]}}, "density_of_states": {"bin_width_cm-1": 25, "percent_of_modes": [0, 1, 6, 26, 23, 4, 0, 0, 0, 6, 2, 21, 5, 0, 0, 6, 1]}, "mean_frequency_cm-1": 179, "mean_frequency_by_element_cm-1": {"Th": 91, "Pd": 114, "Si": 289}, "debye_temperature_of_the_mean_frequency_K": 344, "widest_gap_cm-1": 82, "branch_groups": [{"branches": 9, "range_cm-1": [0, 155], "kinetic_energy_percent": {"Pd": 63, "Th": 33}}, {"branches": 1, "range_cm-1": [237, 263], "kinetic_energy_percent": {"Si": 88, "Pd": 12}}, {"branches": 4, "range_cm-1": [272, 315], "kinetic_energy_percent": {"Si": 93}}, {"branches": 1, "range_cm-1": [383, 411], "kinetic_energy_percent": {"Si": 99}}], "zero_point_energy_meV_per_atom": 33.3, "vibrational_free_energy_meV_per_atom": {"50 K": 33, "100 K": 28, "200 K": 9, "298 K": -21, "600 K": -157, "1000 K": -395}, "vibrational_entropy_J_per_K_mol_atoms": {"50 K": 4.1, "100 K": 12.2, "200 K": 25.0, "298 K": 33.9, "600 K": 50.6, "1000 K": 63.2}, "isochoric_heat_capacity_J_per_K_mol_atoms": {"50 K": 8.3, "100 K": 15.3, "200 K": 21.2, "298 K": 23.1, "600 K": 24.4, "1000 K": 24.8}, "isochoric_specific_heat_at_298_K_J_per_g_K": 0.23, "mean_on_site_force_constant_N_per_m": {"Th": 122, "Pd": 95, "Si": 146}, "rms_displacement_along_one_axis_at_298_K_Å": {"Th": 0.07, "Pd": 0.086, "Si": 0.077}, "rms_displacement_along_one_axis_at_0_K_Å": {"Th": 0.029, "Pd": 0.039, "Si": 0.049}, "rms_displacement_by_axis_at_298_K_Å": {"Th": {"c": 0.071, "perpendicular to c": 0.069}, "Pd": {"c": 0.086, "perpendicular to c": 0.086}, "Si": {"c": 0.075, "perpendicular to c": 0.078}}}, "ground_state": {"method": "r²SCAN", "program": "dft", "energy_above_hull_meV_per_atom": 0, "magnetic_order": "none"}, "notes_on_the_results": {"notes": ["The zone's boundary is listed only where a wave doubles the cell. The softest mode there has 87% of its kinetic energy on Th, and moves the atoms mostly perpendicular to c. Th moves furthest.", "The remaining notes are on the crystal's structure and ground state.", "Learned potentials relaxed some other structures of this formula and put them higher, and DFT didn't calculate them, so one may still be lower."]}, "run_times": {"this_property": ["r²SCAN single point (5 atoms, 1,152 k-points): 9 s on 4 vCPUs (Intel Xeon).", "r²SCAN single point, 35 runs: from 10 s (5 atoms, 1,152 k-points) to 2.4 min (20 atoms, 288 k-points) on 16 vCPUs, summing to 37 min.", "phonopy, phonon spectrum and thermal properties from given force constants (5 atoms): 1 s on 4 vCPUs (AMD EPYC).", "phonopy, phonon density of states from given force constants (5 atoms): 1 s on 4 vCPUs (AMD EPYC).", "phonopy, phonon dispersion from given force constants (5 atoms): 1 s on 4 vCPUs (AMD EPYC).", "Together these used 10 vCPU-hours."]}}